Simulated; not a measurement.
{"formula": "SrAgGa6", "space_group": "P4/mmm", "property": "plasma frequency and Fermi velocity", "method": {"name": "r²SCAN", "program": "The DFT code and BoltzTraP2 26.3.1", "known_error": "In our tests on 28 metals, its plasma frequencies missed the measured ones by 13% in the median and were mostly too high, most of all in the magnets Fe and FeSn, at 1.7 and 2.6 times the measured."}, "notes": ["BoltzTraP2 interpolated the bands from 14637 irreducible k-points. The sums over the Fermi surface are at 300 K, without spin–orbit coupling. The plasma frequency is Drude's, unscreened. All electrons are taken to have one mean free path λ, which isn't calculated. Correlations that make electrons heavier are left out."], "structure": {"cell": {"a": 4.548, "c": 7.84}, "sites": [["Sr", "1a", 0, 0, 0], ["Ag", "1b", 0, 0, 0.5], ["Ga", "2h", 0.5, 0.5, 0.1591], ["Ga", "4i", 0, 0.5, 0.3268]], "relaxed_in": "r²SCAN", "starting_structure": "a calculated one from the Open Quantum Materials Database"}, "values": {"plasma_frequency_eV": 5.23, "rms_fermi_velocity_1e5_m_per_s": 8.76, "resistivity_times_mean_free_path_1e-16_ohm_m2": 16.8, "lowest_plasma_frequency_eV": 3.58, "highest_plasma_frequency_eV": 5.89, "resistivity_times_mean_free_path_along_best_axis_1e-16_ohm_m2": 13.5, "resistivity_times_mean_free_path_along_worst_axis_1e-16_ohm_m2": 33.1}, "ground_state": {"method": "r²SCAN", "program": "dft", "energy_above_hull_meV_per_atom": 9, "magnetic_order": "none"}, "notes_on_the_results": {"notes": ["The plasma frequency is 5.89 eV in the ab plane and 3.58 along c, with a root mean square of 5.23. On their own k-mesh, these sums have 0.28 states per eV and atom at the Fermi level.", "The resistivity times λ is 13.5 × 10⁻¹⁶ Ω m² in the ab plane and 33.1 along c, with a harmonic mean of 16.8."]}, "run_times": {"this_property": ["r²SCAN single point with band energies, 2 runs (8 atoms, 294 k-points): 16 s (bands at 56 k-points) and 22 s (bands at 129 k-points) on 4 vCPUs (AMD EPYC).", "r²SCAN single point with band energies, 18 runs (8 atoms, 294 k-points): from 11 s (bands at 315 k-points) to 44 s (bands at 2,439 k-points) on 16 vCPUs (AMD EPYC), summing to 8.0 min.", "BoltzTraP2, band interpolation and Boltzmann transport, 5 runs (8 atoms): from 6 s (4 bands, 56 irreducible k-points) to 36 s (5 bands, 2,025 irreducible k-points) on 4 vCPUs (AMD EPYC), summing to 75 s.", "BoltzTraP2, band interpolation and Boltzmann transport, 2 runs (8 atoms, 5 bands): 2.8 min (5,292 irreducible k-points) and 21 min (14,637 irreducible k-points) on 32 vCPUs.", "Together these used 15 vCPU-hours."]}}